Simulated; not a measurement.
{"formula": "NaCu2NbS4", "space_group": "Ama2", "property": "dielectric response", "method": {"name": "r²SCAN perturbation theory, at 0 K", "program": "dft"}, "notes": ["Our six compounds of Cu had electronic permittivities 15 to 38% too high.", "The indices and the reflectance, at normal incidence, hold well below the gap and above the vibrations, and the polarisability is by Clausius and Mossotti's relation. A single permittivity is a mean over directions, and the single index and the reflectance follow from the mean electronic permittivity. The principal indices are listed lowest first, and the birefringence is their spread.", "Tensors have x along a and y in the plane of a and b, and a Born tensor is that of the atom at its site's listed position, with a row for each direction of the field. An element's sites are numbered in the structure's order.", "The listed frequencies are harmonic, at Γ and transverse, with each degenerate set given once. Stability away from Γ wasn't calculated.", "The remaining notes are on the crystal's structure and ground state.", "r²SCAN puts Cu's and Ag's filled d levels too high, so such a compound's gap is typically 0.6 to 1.1 eV too narrow, and can close."], "caution": "Some of these results are doubtful; see the notes after them.", "structure": {"cell": {"a": 7.528, "b": 18.346, "c": 5.541}, "sites": [["Na", "4b", 0.25, 0.1707, 0], ["Cu", "4a", 0, 0, 0.0819], ["Cu", "4b", 0.25, 0.3971, 0.0678], ["Nb", "4b", 0.25, 0.3895, 0.5658], ["S", "4b", 0.25, 0.2934, 0.3071], ["S", "4b", 0.25, 0.4958, 0.3329], ["S", "8c", 0.0046, 0.3961, 0.8148]], "relaxed_in": "r²SCAN", "starting_structure": "a measured one from the Crystallography Open Database"}, "values": {"static_permittivity": null, "electronic_permittivity": 4.8, "ionic_permittivity": null, "refractive_index": 2.19, "principal_refractive_indices": [2.053, 2.152, 2.358], "birefringence": 0.304, "reflectance_below_the_gap": 0.139, "electronic_polarisability_Å3_per_formula_unit": 25.5, "static_permittivity_tensor": null, "electronic_permittivity_tensor": [[4.63, 0, 0], [0, 4.22, 0], [0, 0, 5.56]], "born_charges_e": [{"site": "Na", "mean": 1.38, "tensor": [[1.48, 0, 0], [0, 1.68, 0.14], [0, 0.11, 0.99]]}, {"site": "Cu1", "mean": 0.2, "tensor": [[0.12, 0.27, 0], [0.16, 0.01, 0], [0, 0, 0.46]]}, {"site": "Cu2", "mean": 0.19, "tensor": [[0.41, 0, 0], [0, 0.37, -0.08], [0, 0.05, -0.21]]}, {"site": "Nb", "mean": 2.2, "tensor": [[1.81, 0, 0], [0, 1.61, 0.67], [0, 0.77, 3.18]]}, {"site": "S1", "mean": -1.35, "tensor": [[-0.33, 0, 0], [0, -2.06, -0.93], [0, -1.44, -1.66]]}, {"site": "S2", "mean": -0.7, "tensor": [[-0.34, 0, 0], [0, -1.04, 0.41], [0, 0.55, -0.72]]}, {"site": "S3", "mean": -0.96, "tensor": [[-1.57, -0.08, 0.49], [0.06, -0.28, 0.01], [0.9, 0.2, -1.02]]}], "infrared_active_frequencies_cm-1": [8, 51, 77, 77, 88, 91, 101, 104, 111, 117, 122, 124, 132, 149, 176, 187, 193, 194, 206, 222, 222, 229, 230, 242, 261, 262, 266, 281, 289, 401, 403, 419, 421, 425, 455, 457], "permittivity_that_each_adds": null, "other_optical_frequencies_cm-1": [46, 66, 91, 116, 148, 210, 253, 282, 426], "highest_polar_longitudinal_frequency_cm-1": 471}, "ground_state": {"method": "r²SCAN", "program": "dft", "energy_above_hull_meV_per_atom": 24, "magnetic_order": "none"}, "notes_on_the_results": {"notes": ["The static permittivity is too unsure to count as a result. A polar vibration, at 8 cm⁻¹, is too near zero to tell whether the crystal would distort, since for such a vibration a real frequency under 22 cm⁻¹ can't be told from an imaginary one. As calculated, the static permittivity would be 104 along a, 8.05 along b and 7.21 along c, with a mean of 39.8. The polar vibrations' mean frequency, weighted by what each adds and taken over inverse squares, is only roughly 9 cm⁻¹.", "The lowest optical vibration's kinetic energy is 59% S, 20% Na and 19% Cu, and the highest one's 69% S and 30% Nb.", "In this method a strain lowers the structure's energy, so it is mechanically unstable, and these values are for it undistorted.", "The remaining notes are on the crystal's structure and ground state.", "The crystal's relaxation moved far from the starting structure."], "on_the_method": {"known_error": "In our tests against measurements, in r²SCAN, electronic permittivities under 5, in transition metals' compounds, were typically 10% off (4 crystals)."}}, "run_times": {"this_property": ["r²SCAN DFPT Γ-point phonons, permittivity and Born charges with their ground state (16 atoms, 48 k-points, further k-points of its own for the field's response): 3.7 min on 4 vCPUs (Intel Xeon 6975P-C).", "r²SCAN DFPT Γ-point phonons with their ground state (16 atoms, 162 k-points): 7 s on one H100 GPU.", "Together these used 15 vCPU-minutes and 7 s of an H100."]}}